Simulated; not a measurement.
{"fragment": "O", "formula": "O", "covered_by": "C6H6*, 2 in the cell, or 1.1 a nm²", "abbreviations": {"C6H6": "benzene, C6H6"}, "face": "Mo(110)", "about": "Part of a network of reactions for the thermal atomic layer deposition of Mo on itself. The slab was cut from the crystal at rev-vdW-DF2's lattice (a = 3.149 Å), and is 6.7 Å thick, with its lowest 50% of atoms held. In rev-vdW-DF2's tests of this slab with Cl, CO and an adatom, a finer k-mesh than the energies' moved an energy of adsorption by up to 0.03 eV (1.5%), a wider cell (where the site was the same) by 0.02 eV (0.8%), and more held layers by 0.02 eV (0.9%), where the percentages are of those energies' mean size. ", "method": "Plane-wave PAW DFT in our DFT code. rev-vdW-DF2 made the structures and vibrations, from starts that learned potentials proposed, and r²SCAN+rVV10, optB88-vdW and RPBE are single points on those structures. optB88-vdW is close kin to rev-vdW-DF2, so their agreement shows little. RPBE has no dispersion, so it binds large fragments too weakly, to the slab and to each other. A star marks what is adsorbed. Energies are electronic, with no zero-point energy unless they say so. PET-MAD ran with D3 dispersion. The slab is Mo100, with its lowest 50 atoms held, in a cell of 1.75 nm² by 22.5 Å, with a dipole correction. Its k-mesh is 2×2 shifted for structures and 3×3 for energies, which are extrapolated from a Gaussian smearing of 0.2 eV. Each energy had a search for lower electronic states. rev-vdW-DF2's also tested for a magnet, and the other methods have spin only where it found one. In a bond or a structure the slab's atoms are marked (s) and the layer's (l), and z is from the slab's highest atom under the layer alone. Atoms count as bonded within 1.22 times the sum of their covalent radii plus 0.1 Å, and hollows of different stacking aren't told apart. Wavenumbers are with the slab held still, so by the reduced mass the stretch of a bond to one of its atoms is too low, by up to about half where that atom is much the lighter. The layer is held still too, so the stretch of a heavy atom's bond to one of its light atoms can be several times too low. The layer's copies are spectators, and whatever the equation names is added to them. Every structure has that same count, which stay whole on the slab but are arranged anew, and its energy is taken against the layer alone, as its own search arranged it, which needn't be the lowest way. What is added can squeeze the spectators into the rest of a small cell, which can cost more than on a wide face at this coverage. Only a metal atom that is added, bare or in a complex, may bond to spectators, and not if one of its ligands is their like. Any other bond to one counts as another species, and so as another step. Whether such a layer would form, or last at a process's temperature, isn't tested here.", "the_layer_alone_in_rev-vdW-DF2": {"copies_by_their_bonds": {"C to 1 Mo (×3); C to 2 Mo (×2); C to 3 Mo": 2}}, "known_errors": ["Against 9 binding energies of H, O and small molecules on Ru, Rh and Ir, derived from measurements, the mean absolute error was 0.33 eV (29% of the mean size) in rev-vdW-DF2, 0.49 (43%) in r²SCAN+rVV10, 0.33 (29%) in optB88-vdW and 0.29 (25%) in RPBE. In rev-vdW-DF2, all of them were too strong. RPBE's error is mostly that of NH₃ and two alkanes, which it binds too weakly or not at all. In rev-vdW-DF2, 7 differences between them of over 0.2 eV (0.61 on average) were 25% off, and 100% had the right sign. So rev-vdW-DF2 missed our pass mark (0.2 eV and 25%, with differences under 50% off and 85% right in sign). Trends between faces are barely tested. No measured case had a halogen, a precursor or a large ligand, or was on Mo or a compound.", "That check is of clean faces. Among spectators only two values were checked, water's binding among O on Ru and CO's barrier to burning among O on Rh (with 0.44 of a layer, against the measured 0.5), and the mean absolute error was 0.18 eV (20% of the mean size) in rev-vdW-DF2, 0.33 (37%) in r²SCAN+rVV10, 0.18 (21%) in optB88-vdW and 0.27 (30%) in RPBE. These are too few for a pass.", "A lower arrangement may exist. A fragment that is no step's reactant has seldom had such a start.", "Of 161 random states and tops on covered faces, a search twice as long from another seed found one lower by over 0.1 eV for 29 (18%), by 1.12 eV at most, and only a higher one for 25. It found one for 1 of the 2 that had none.", "In 14 random cases with no spin in the narrower cells, VASP's r²SCAN+rVV10 gave the saddles' heights over their two ends within 0.008 eV of this program's on average (1.0% of their mean size), and 0.04 eV at worst."], "search": "The learned potential PET-MAD relaxed 69 starts, and then 32 changes to the lowest. Some were set aside, as a spectator broke up (3 starts). Another learned potential relaxed the lowest again. DFT relaxed 4 of the proposed structures.", "reaction": "H2O(g) → O* + H2(g)", "its_energy_eV": {"covered": {"rev-vdW-DF2": -1.87, "r²SCAN+rVV10": -1.96, "optB88-vdW": -1.95, "RPBE": -1.41, "range": "0.55 eV, 31% of their mean size (0.09 eV without RPBE)", "signs": "agree"}, "clean": {"rev-vdW-DF2": -1.82, "r²SCAN+rVV10": -1.92, "optB88-vdW": -1.91, "RPBE": -1.41}}, "rise_from_the_clean_face_eV": {"rev-vdW-DF2": -0.04, "r²SCAN+rVV10": -0.05, "optB88-vdW": -0.04, "RPBE": -0.01, "range": "0.04 eV, of values near zero (0.01 eV without RPBE)", "signs": "too near zero to tell"}, "in_rev-vdW-DF2": {"bonded": "O to 3 Mo", "bonded_on_the_clean_face": "O to 3 Mo", "bonds_to_the_slab_Å": {"O1–Mo(s)": [2.05, 2.06, 2.06]}, "bader_charge_e": -1.1, "work_function_eV": {"the_layer_alone": 4.02, "with_it": 4.03}, "wavenumbers_cm-1": "311 357 482", "to_the_nearest_spectators_Å": ["O1–H(l) 2.67", "O1–H(l) 4.58"], "structure_Å": "O1 0.00 0.00 1.10; Mo(s) -0.37 -1.66 -0.05; Mo(s) -1.35 0.95 -0.13; Mo(s) 1.44 0.87 -0.08; H(l) -1.10 2.00 2.49; H(l) 4.40 0.74 2.13"}, "notes": ["Some of the clean face's values are from a cell of another width."], "run_times": ["a search for a fragment's layers with the learned potential PET-MAD (172 atoms): 2,164 s on 16 vCPUs (Intel Xeon).", "anneals by molecular dynamics, and relaxations with a learned potential, and not DFT (124 atoms): 101 s on one shared H100.", "relaxations with a learned potential, and not DFT, 2 runs (124 to 125 atoms): 2 s each on one shared H100.", "rev-vdW-DF2 relaxation of a slab in our DFT code, 8 runs (124 to 125 atoms): 185 to 1,089 s each on 16 vCPUs (AMD EPYC, Intel Xeon).", "rev-vdW-DF2 single point on a slab in our DFT code, with a search for lower electronic states, 4 runs (124 to 125 atoms): 50 to 622 s each on 16 vCPUs (AMD EPYC, Intel Xeon).", "a search for a fragment's poses with the learned potential PET-MAD (101 atoms): 49 s on 16 vCPUs (AMD EPYC).", "a search for a fragment's poses among spectators with the learned potential PET-MAD (125 atoms): 366 s on 16 vCPUs (AMD EPYC).", "r²SCAN+rVV10 single point on a slab in our DFT code, with a search for lower electronic states, 2 runs (124 to 125 atoms): 236 to 1,067 s each on 16 vCPUs (AMD EPYC, Intel Xeon).", "optB88-vdW single point on a slab in our DFT code, with a search for lower electronic states, 2 runs (124 to 125 atoms): 100 to 331 s each on 16 vCPUs (AMD EPYC, Intel Xeon).", "RPBE single point on a slab in our DFT code, with a search for lower electronic states, 2 runs (124 to 125 atoms): 72 to 316 s each on 16 vCPUs (AMD EPYC, Intel Xeon).", "rev-vdW-DF2 force constants of an adsorbate by finite differences in our DFT code (125 atoms): 223 s on 16 vCPUs (AMD EPYC)."]}